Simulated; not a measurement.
{"formula": "CsGaBiH", "space_group": "P3m1", "property": "band gap", "method": {"name": "HSE06, without phonons or spin–orbit coupling, but for the values that name the coupling", "program": "dft", "known_error": "In our tests on 27 semiconductors to which it gave under 1 eV, HSE06 missed the measured gap by 0.2 eV on average."}, "notes": ["The change that spin–orbit coupling makes to the gap is from HSE06 made self-consistent with it.", "In our tests on 16 gaps under 4 eV, HSE06 with the coupling was 0.2 eV narrower than measured on average, and it can be 1 eV narrower in an ionic crystal."], "caution": "Some of these results are doubtful; see the notes after them.", "values": {"band_gap_eV": 0.34, "gap_type": "direct", "valence_top_at": "A", "conduction_bottom_at": "A", "least_direct_gap_eV": 0.34, "band_gap_with_spin_orbit_eV": 0.0}, "structure": {"cell": {"a": 4.538, "c": 6.562}, "sites": [["Cs", "1a", 0, 0, 0], ["Ga", "1b", "1/3", "2/3", 0.4065], ["Bi", "1c", "2/3", "1/3", 0.5492], ["H", "1b", "1/3", "2/3", 0.1589]], "relaxed_in": "r²SCAN+rVV10", "starting_structure": "a calculated one from the Alexandria database"}, "ground_state": {"method": "r²SCAN+rVV10", "program": "dft", "energy_above_hull_meV_per_atom": 0, "band_gap_eV": 0.11, "band_gap_with_spin_orbit_eV": 0.0, "magnetic_order": "none"}, "notes_on_the_results": {"notes": ["With the coupling, any gap is under 0.05 eV."]}, "run_times": {"this_property": ["HSE06 single point (4 atoms, 144 k-points): 7 s on 16 vCPUs (Intel Xeon).", "HSE06 single point with band energies, 2 runs (4 atoms, 144 k-points, bands at 4 k-points): 9 to 11 s each on 16 vCPUs (AMD EPYC).", "HSE06+SOC single point with band energies (4 atoms, 144 k-points, bands at 1 k-point): 37 s on 16 vCPUs (AMD EPYC).", "Together these used 17 vCPU-minutes."]}}